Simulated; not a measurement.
{"formula": "Ba4Ag3Au", "space_group": "Pmm2", "property": "Bader charges", "method": {"name": "r²SCAN, with Bader's analysis of the density", "program": "our DFT code", "known_error": "In our tests on over 100 crystals, our DFT code's and VASP's mean charges of an element differed by 0.01 e in the median, and by about 0.3 e at most, in perchlorates, where our DFT code's match a calculation with all the electrons."}, "notes": ["Sites are numbered by element in the order of the structure's list, and are given only where an element's atoms differ by 0.05 e or more.", "A Bader charge is not an oxidation state: in a salt it's usually smaller, and in an alloy it also counts how the atoms share the space.", "Our own script averages the atoms' charges, and gives any maximum of the density on a bond between two like atoms of a non-metal or metalloid to those atoms.", "Electrons between the atoms, as in an electride, count as an atom's unless the density has a maximum there.", "The values leave out spin–orbit coupling."], "caution": "The crystal's structure or ground state is in some doubt; see the notes after the results.", "values": {"mean_charges_e": {"Ba": 1.13, "Ag": -1.06, "Au": -1.34}, "charges_of_unlike_sites_e": {"Ag1": -1.09, "Ag2": -1.09, "Ag3": -1.01}, "mean_basin_volumes_Å3": {"Ba": 33.0, "Ag": 37.9, "Au": 39.6}}, "structure": {"cell": {"a": 4.628, "b": 4.952, "c": 12.44}, "sites": [["Ba", "1a", 0, 0, 0], ["Ba", "1b", 0, 0.5, 0.2672], ["Ba", "1c", 0.5, 0, 0.4978], ["Ba", "1d", 0.5, 0.5, 0.7789], ["Ag", "1a", 0, 0, 0.7035], ["Ag", "1b", 0, 0.5, 0.571], ["Ag", "1c", 0.5, 0, 0.2041], ["Au", "1d", 0.5, 0.5, 0.0622]], "relaxed_in": "r²SCAN", "starting_structure": "a calculated one from the Alexandria database"}, "ground_state": {"method": "r²SCAN", "program": "our DFT code", "energy_above_hull_meV_per_atom": 5, "magnetic_order": "none"}, "notes_on_the_results": {"notes": ["The remaining notes are on the crystal's structure and ground state.", "Another structure of this formula, one from OQMD in space group Pm, lies 5 meV per atom below the crystal."]}, "run_times": {"this_property": ["Our DFT code, r²SCAN single point with Bader charges (8 atoms, 336 k-points): 38 s on 4 vCPUs (AMD EPYC)."]}}